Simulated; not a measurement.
{"formula": "Sr(IO3)2", "space_group": "P-1", "property": "orbital make-up of the electronic states", "method": {"name": "r²SCAN, with Löwdin's projections of the states", "program": "our DFT code", "known_error": "In our tests on 61 crystals, our DFT code and VASP agreed within 0.05 eV on a centre and 1 point on a share nine times in ten, but another choice of orbitals often changes a share by 10 to 60% of itself, and typically moves a centre by 0.1 eV, or by 0.3 for an early metal's d and 0.7 for a metal's p."}, "notes": ["Our DFT code projects the states on free atoms' orbitals, made orthogonal by Löwdin's method, and our own script averages over energy, so counts and shares are approximate.", "A shell's centre is the mean energy of the middle 80% of its filled states, over all its element's atoms, and its marks are the means around their 10% and 90% points. Its count includes its share of the bonds, so a formally empty shell has one too.", "What a shell has below the lowest energy that is counted, as in the 2s bands of N, O and F, is left out, so its count can be short.", "Energies are from the valence-band top, and states are counted down to −12 eV. A shell may have gaps between its marks, so its centre is a mean and needn't be a level. Weight in a distant band can pull a mark far out, and the centre too.", "The shares of the highest filled and the lowest empty state are means over any states that are degenerate with them. Those within 0.3 eV can differ, since a flatter band nearby can outweigh that state.", "The rest of the states lies in shells that aren't named, such as most elements' outer s, or in no orbital, as between the atoms. Most metals' empty p shells aren't projected on, so their neighbours' counts and shares take in part of that weight.", "The empty d shell of Sr is projected on for the shares, and not for the counts.", "The d shell of Sr is wide enough to take in part of the neighbours' states, so its weight in the filled states can be too high.", "These states are calculated without spin–orbit coupling, which would split I 5p.", "The remaining notes are on the crystal's structure and ground state.", "The gap in r²SCAN is typically 20 to 30% too narrow, by our tests."], "values": {"filled_shells": {"I 5p": {"electrons_per_atom": 2.2, "centre_eV": -4.81, "lower_mark_eV": -6.7, "upper_mark_eV": -2.5}, "O 2p": {"electrons_per_atom": 5.0, "centre_eV": -2.05, "lower_mark_eV": -5.2, "upper_mark_eV": -0.5}}, "shares_within_0.3_eV_of_the_valence_band_top_percent": {"O 2p": 84, "I 5p": 6, "Sr 4d": 1, "the rest": 10}, "shares_within_0.3_eV_of_the_conduction_band_bottom_percent": {"I 5p": 51, "O 2p": 29, "Sr 4d": 3, "the rest": 16}, "shares_of_the_highest_filled_state_percent": {"O 2p": 84, "I 5p": 6, "Sr 4d": 1, "the rest": 9}, "shares_of_the_lowest_empty_state_percent": {"I 5p": 51, "O 2p": 28, "Sr 4d": 3, "the rest": 17}}, "structure": {"cell": {"a": 7.048, "b": 7.079, "c": 13.125, "alpha": 83.95, "beta": 84.55, "gamma": 63.27}, "sites": [["Sr", "2i", 0.0132, 0.1344, 0.1351], ["Sr", "2i", 0.0489, 0.6861, 0.3731], ["I", "2i", 0.3138, 0.4868, 0.1151], ["I", "2i", 0.3129, 0.1694, 0.8644], ["I", "2i", 0.3328, 0.6104, 0.6169], ["I", "2i", 0.3372, 0.045, 0.3778], ["O", "2i", 0.0646, 0.4684, 0.1425], ["O", "2i", 0.0947, 0.0554, 0.3326], ["O", "2i", 0.1495, 0.5331, 0.5665], ["O", "2i", 0.1786, 0.0511, 0.9539], ["O", "2i", 0.236, 0.1099, 0.7485], ["O", "2i", 0.2364, 0.7293, 0.1772], ["O", "2i", 0.2615, 0.06, 0.5136], ["O", "2i", 0.2812, 0.5708, 0.9798], ["O", "2i", 0.2945, 0.5699, 0.7537], ["O", "2i", 0.3129, 0.3099, 0.3419], ["O", "2i", 0.4196, 0.0469, 0.1367], ["O", "2i", 0.4238, 0.6332, 0.4058]], "relaxed_in": "r²SCAN", "starting_structure": "a measured one from the Crystallography Open Database"}, "ground_state": {"method": "r²SCAN", "program": "our DFT code", "energy_above_hull_meV_per_atom": 0, "magnetic_order": "none"}, "run_times": {"this_property": ["Our DFT code, r²SCAN single point with density of states, 2 runs (36 atoms, 48 k-points, 405-point k-mesh for the density of states): 3.0 min each on 16 vCPUs (AMD EPYC).", "Of these, the runs added for the analysis of the shells (methods run: r²SCAN) used 48 vCPU-minutes.", "Of these, the runs added for the analysis of the band edges (methods run: r²SCAN) used 48 vCPU-minutes.", "A calculation may also rest on runs that weren't added for it."]}}